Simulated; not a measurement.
{"formula": "BiSbTe3", "space_group": "P2/m", "property": "a dopant's or impurity's charge states, levels and formation energy", "of": {"defect": "Zr on Bi's site"}, "series": ["Guests on Bi's site in BiSbTe3 (P2/m)", "Zr on Bi's site in different crystals"], "results": {"r²SCAN+rVV10": {"method": {"name": "r²SCAN+rVV10 supercell at one k-point, searched from several starting structures in PBEsol, corrected for its size, and set against HSE06's band edges, with the energies of the states that are stable or nearly so from a larger supercell of 100 atoms at four k-points", "program": "VASP 6.6.1 for the supercells and the alignment of the band edges, and our DFT code for the host's permittivities, gap in HSE06 and competing phases, with our own scripts for the search, the relaxations and the size correction", "known_error": "As it's run here, against 33 measured levels of 4d and 5d metals on a site (21 in Si or Ge), this method was 0.18 eV off on average, or 14% of the gap (35% at worst), and mostly too high, where guessing mid-gap is 26% off. Any that it didn't find in the gap (5) count as at its edge. That passed our mark. As it's run here, 16 levels of single donors were 0.12 eV from measured ones on average, or 39% of their mean depth. It gave no value for 4 more, which may be the harder ones. For impurities of all sorts it missed our pass mark in Ge, since it lacked over a fifth of the levels and it often mistook the change from one guest to another: 29 levels were 24% of the gap off on average, and mostly too high. The tests of the method as it's run here weren't blind: the calculation, and our rules for which values count, were refined after results on those cases had been seen, though nothing was fitted to them. With earlier builds and no larger supercell, a blind test missed our pass mark on 20 donors, whose depths were 0.15 eV from measured ones on average (75% of the mean depth). Formation energies were checked only for 8 interstitial 3d metals in Si, and were 0.43 eV (16%) from measured ones on average, and mostly too low.", "formation_energies": "They are VASP's, all lowered by 0.02 eV, which is our DFT code's difference from it on single points at a charge of +1, each with its own elements. That is because VASP's PAW files here are lighter."}, "values": {"host_band_gap_in_HSE06_eV": 0.6, "stable_charges": [1, 0], "further_charges_may_be_stable": true, "transition_levels": [{"charges": "+1/0", "rests_on": "a hydrogen-like model with r²SCAN's band mass", "above_valence_band_eV": 0.6, "below_conduction_band_eV": 0.0, "kind": "shallow donor"}], "formation_energy_with_fermi_level_at_valence_band_top_eV": {"+1": 0.14, "0": 0.75}, "formation_energy_with_fermi_level_in_mid_gap_eV": 0.45, "growth_for_these_energies": {"favours_the_defect": "most", "chemical_potentials_from_elements_at_0_K_eV": {"Zr": -2.74, "Bi": -0.34}, "in_equilibrium_with": ["elemental Sb", "solid Sb₂Te₃ from the Materials Project", "solid Bi₂Te₃ from the Materials Project", "solid ZrTe₂ from the Materials Project"]}}, "bader_charges": {"method": "Bader's partition of r²SCAN+rVV10's density in our DFT code, on VASP's structures and spins, in units of e. They are usually much smaller than formal charges.", "by_the_cell's_charge": {"+1": {"guest": 1.79, "atom_that_it_replaces": 0.77, "nearest_neighbours": [{"element": "Te", "count": 6, "mean_charge": -0.63, "in_the_perfect_crystal": -0.5}]}}}, "second_code": {"method": "Our DFT code repeated the stable states in r²SCAN+rVV10 as single points on VASP's structures and spins, with its own PAW files and its own energies of the elements. It then searched each for a lower electronic state, with the spin free and the atoms held. The structures, the band edges, any change in a larger supercell and any hydrogen-like estimate are taken from the first calculation, so those aren't checked.", "formation_energy_from_the_elements_in_mid_gap": {"VASP_eV": -1.94, "dft_eV": -1.95, "difference_as_percent": -0.9}, "search_by_charge": {"+1": "It found no state more than 0.05 eV lower."}}}, "HSE06": {"method": {"name": "HSE06 supercell at one k-point, with the atoms relaxed from where r²SCAN+rVV10 left them after a search in PBEsol, and corrected for its size, with r²SCAN+rVV10's changes of energy in a larger supercell of 100 atoms at four k-points", "program": "Our DFT code, after the semilocal runs in VASP 6.6.1, with our own scripts for the search, the relaxations and the size correction", "known_error": "As it's run here, against 33 measured levels of 4d and 5d metals on a site (21 in Si or Ge), this method was 0.12 eV off on average, or 10% of the gap (32% at worst), and mostly too high, where guessing mid-gap is 26% off. Any that it didn't find in the gap (6) count as at its edge. That passed our mark. As it's run here, 19 levels of single donors were 0.10 eV from measured ones on average, or 32% of their mean depth. It gave no value for 1 more, which may be the harder ones. For impurities of all sorts it missed our pass mark in Ge, since it lacked over a fifth of the levels and it often mistook the change from one guest to another: 30 levels were 24% of the gap off on average, and mostly too high. The tests of the method as it's run here weren't blind: the calculation, and our rules for which values count, were refined after results on those cases had been seen, though nothing was fitted to them. With an earlier build of VASP, no larger supercell and the atoms held, a blind test missed our pass mark on 20 donors, whose depths were 0.13 eV from measured ones on average (59% of the mean depth)."}, "values": {"host_band_gap_eV": 0.63, "stable_charges": [1, 0], "further_charges_may_be_stable": true, "transition_levels": [{"charges": "+1/0", "rests_on": "a hydrogen-like model with r²SCAN's band mass", "above_valence_band_eV": 0.63, "below_conduction_band_eV": 0.0, "kind": "shallow donor"}]}}, "DD-RSH-CAM": {"method": {"name": "DD-RSH-CAM supercell at one k-point, with the atoms relaxed from where r²SCAN+rVV10 left them after a search in PBEsol, and corrected for its size, with r²SCAN+rVV10's changes of energy in a larger supercell of 100 atoms at four k-points", "program": "Our DFT code, after the semilocal runs in VASP 6.6.1, with our own scripts for the search, the relaxations and the size correction", "known_error": "As it's run here, against 31 measured levels of 4d and 5d metals on a site (21 in Si or Ge), this method was 0.17 eV off on average, or 13% of the gap (32% at worst), and mostly too high, where guessing mid-gap is 25% off. Any that it didn't find in the gap (6) count as at its edge. That passed our mark. It gave no value for 2 more. As it's run here, 20 levels of single donors were 0.15 eV from measured ones on average, or 50% of their mean depth, and mostly too deep. For impurities of all sorts it missed our pass mark in Ge, since it lacked over a fifth of the levels and it often mistook the change from one guest to another: 30 levels were 23% of the gap off on average, and mostly too high. The tests of the method as it's run here weren't blind: the calculation, and our rules for which values count, were refined after results on those cases had been seen, though nothing was fitted to them. With an earlier build of VASP, no larger supercell and the atoms held, a blind test missed our pass mark on 17 donors, whose depths were 0.19 eV from measured ones on average (79% of the mean depth)."}, "values": {"host_band_gap_eV": 0.47, "stable_charges": [1, 0], "further_charges_may_be_stable": true, "transition_levels": [{"charges": "+1/0", "rests_on": "a hydrogen-like model with r²SCAN's band mass", "above_valence_band_eV": 0.47, "below_conduction_band_eV": 0.0, "kind": "shallow donor"}]}}}, "agreement": "The functionals r²SCAN+rVV10, HSE06 and DD-RSH-CAM agree that this defect can turn positive (a donor level), and that it is stable at a charge of +1 and 0. A level counts here however deep it is, and needn't dope the crystal. Further charges may be stable in each. The one level that can be compared is (+1/0): r²SCAN+rVV10, HSE06 and DD-RSH-CAM make it shallow by the same hydrogen-like model, and differ by under 1% of the gap. These results aren't independent: the hybrids start from r²SCAN+rVV10's structures and spins, or from each other's, and try no other charge, and r²SCAN+rVV10 takes HSE06's band edges.", "formation_energy_from_the_elements_in_mid_gap": {"about": "The guest comes from its element at 0 K, and any atom that it replaces returns to its own, so no compound limits their chemical potentials. The Fermi level is in the middle of HSE06's gap, and each method has its own lowest charge there. The elements have r²SCAN's structures and magnetic orders in each method, but for weak moments and moves worth under 0.05 eV, and any change that r²SCAN found in a larger supercell is added in each. Unless it's noted otherwise, the r²SCAN and rev-vdW-DF2 values are VASP's, shifted by our DFT code's difference from it on single points in r²SCAN. The HSE06 value comes from the same code and supercells as its levels, with no dispersion forces. The rev-vdW-DF2 value comes from single points in VASP on r²SCAN's structures and spins, at each charge within 0.5 eV of the lowest in r²SCAN. HSE06's and rev-vdW-DF2's formation energies haven't been checked against measurements. HSE06's value rests on elemental Zr, and a hybrid is poorly suited to a metal with partly filled d bands.", "r²SCAN+rVV10": {"program": "VASP, shifted towards our DFT code", "charge": 1, "energy_eV": -1.95}, "HSE06": {"program": "our DFT code", "charge": 1, "energy_eV": -2.08, "by_charge_with_fermi_level_at_valence_band_top_eV": {"+1": -2.4}}, "rev-vdW-DF2": {"program": "VASP, shifted towards our DFT code", "charge": 1, "energy_eV": -1.55}, "agreement": {"on_the_sign": "they agree", "spread_eV": 0.53, "spread_as_percent_of_the_mean_size": 28}}, "explaining_quantities": {"about": "These are for the first supercell, and the charges that came out stable, except those whose energy is only an estimate. Each functional relaxes from the last one's structure, and stops once it's predicted to gain under 8 meV more (16 in r²SCAN, after its first step), so distances may be a few hundredths of an Å off its own minimum, or still the last one's. One k-point can split bonds that should be equal, by as much as 6% for a soft centre in a narrow gap, and so a splitting of that size doesn't show a real distortion. A guest's move off its site may be false too. Orbitals are Kohn–Sham ones at the supercell's one k-point, which misses the band edges, and count from that functional's own valence-band top with no correction for the cell's charge, so they aren't transition levels. The nearest atoms needn't all be bonded.", "host_band_edges_on_r²SCAN+rVV10's_structure_with_the_mean_potentials_aligned": {"r²SCAN+rVV10": {"valence_band_top_eV": 0.0, "conduction_band_bottom_eV": 0.44}, "HSE06": {"valence_band_top_eV": -0.16, "conduction_band_bottom_eV": 0.44}}, "host_static_permittivity_in_r²SCAN_principal_values": [27.1, 157.0, 159.9], "r²SCAN+rVV10": {"moments_and_shares": "within VASP's atomic spheres", "nearest_atoms_of_the_replaced_atom_Å": {"Te": [3.05, 3.06, 3.09, 3.22, 3.22, 3.24]}, "by_charge": {"+1": {"nearest_atoms_Å": {"Te": [2.94, 2.94, 2.96, 2.96, 2.97, 2.98]}, "guest_off_its_site_Å": 0.19, "largest_move_of_a_host_atom_Å": 0.26, "the_cell's_moment_μB": 0, "highest_filled_orbital": {"eV": -0.29, "percent_on_the_guest": 4}, "lowest_empty_orbital": {"eV": 0.68, "percent_on_the_guest": 9}}}}, "HSE06": {"moments_and_shares": "Hirshfeld's and Voronoi's, in our DFT code", "nearest_atoms_of_the_replaced_atom_Å": {"Te": [3.04, 3.06, 3.08, 3.21, 3.21, 3.23]}, "by_charge": {"+1": {"nearest_atoms_Å": {"Te": [2.92, 2.92, 2.92, 2.93, 2.93, 2.94]}, "guest_off_its_site_Å": 0.22, "largest_move_of_a_host_atom_Å": 0.29, "the_cell's_moment_μB": 0, "highest_filled_orbital": {"eV": -0.29, "percent_on_the_guest": 3}, "lowest_empty_orbital": {"eV": 0.96, "percent_on_the_guest": 3}}}}, "DD-RSH-CAM": {"moments_and_shares": "Hirshfeld's and Voronoi's, in our DFT code", "nearest_atoms_of_the_replaced_atom_Å": {"Te": [3.05, 3.06, 3.09, 3.22, 3.22, 3.24]}, "by_charge": {"+1": {"nearest_atoms_Å": {"Te": [2.92, 2.92, 2.93, 2.93, 2.94, 2.95]}, "guest_off_its_site_Å": 0.23, "largest_move_of_a_host_atom_Å": 0.31, "the_cell's_moment_μB": 0, "highest_filled_orbital": {"eV": -0.31, "percent_on_the_guest": 3}, "lowest_empty_orbital": {"eV": 0.78, "percent_on_the_guest": 3}}}}}, "structure": {"host": {"relaxed_in": "r²SCAN+rVV10", "relaxed_by": "our DFT code", "cell": {"a": 7.526, "b": 4.339, "c": 10.692, "beta": 103.61}, "sites": [["Bi", "2m", 0.3967, 0, 0.1951], ["Sb", "2n", 0.1013, 0.5, 0.8084], ["Te", "1a", 0, 0, 0], ["Te", "1e", 0.5, 0.5, 0], ["Te", "2m", 0.2064, 0, 0.646], ["Te", "2n", 0.2771, 0.5, 0.3604]], "starting_structure": "an ordered model of a disordered alloy, made by putting other elements into a structure from the Materials Project or the Crystallography Open Database and relaxing it with the learned potential PET-OMat"}, "defect_in_r²SCAN+rVV10": {"supercell_vectors_Å": [[-7.526, 8.678, 0.004], [5.016, 4.339, 10.388], [2.51, 8.678, -10.393]], "the_16_nearest_atoms_from_the_guest_by_charge_Å": {"+1": [["Te", 2.41, -0.01, 1.68], ["Te", -1.23, -2.02, 1.76], ["Te", -1.19, 2.02, 1.8], ["Te", -2.39, -0.02, -1.75], ["Te", 1.21, 2.07, -1.76], ["Te", 1.19, -2.08, -1.78], ["Sb", -3.72, 2.16, 0.18], ["Bi", -0.01, -4.32, 0.18], ["Bi", 0.01, 4.33, 0.21], ["Sb", -3.76, -2.16, 0.16], ["Sb", 3.77, -2.2, 0.13], ["Sb", 3.79, 2.19, 0.16], ["Sb", -1.26, 2.16, -3.88], ["Sb", -1.26, -2.21, -3.87], ["Bi", 2.54, -0.01, -3.9], ["Te", -4.92, -0.02, 1.86]]}}}, "notes": {"on all the methods": ["Charges from +1 to −1 were calculated, in a supercell of 50 atoms whose images lie 11.5 Å apart. There, at one mean-value k-point, away from Γ, VASP relaxed 20 defect structures with PBEsol, and then, with r²SCAN+rVV10, the best at each charge that the defect held. A relaxation stops, often at its first step in the second functional, once it is predicted to gain under 4 meV more in the first or 8 meV in the second (16 after its first step), and that gain is counted. One that runs out of steps may have up to 50 meV left. The size correction (after Kumagai and Oba) uses a static permittivity of 27 to 160 by axis. Across a direct gap of only 0.47 eV that permittivity may be too large, and so the correction too small. It may also be unconverged. Of the structures in PBEsol, 4 began from random distortions, at a charge of +1. Where PBEsol left other forms near the best there, the lowest few were relaxed in r²SCAN+rVV10 too. That stage found no clearly lower state that is counted.", "Only the nearest neighbours are listed, so longer bonds may be left out.", "Every value leaves out spin–orbit coupling, which in r²SCAN+rVV10 narrows the host's gap by 0.35 eV (78%).", "The host was relaxed with its symmetry kept. On a coarser k-mesh that both codes took, VASP's gap with the supercell's PAW files differs from our DFT code's in HSE06 by −0.069 eV (−11.4%), and in DD-RSH-CAM by −0.055 eV (−11.9%). The conduction-band bottom is set by our DFT code's gap, so depths below it from VASP's cells would change by as much against VASP's own.", "DD-RSH-CAM's share of exact exchange comes from the electronic permittivity in r²SCAN, and wasn't made self-consistent. Fitted to the screening in the random-phase approximation on r²SCAN's bands, its inverse range is 1.17 Å⁻¹.", "Spin–orbit coupling closes the host's gap in r²SCAN, or nearly does, and may invert its bands, so that gap's change may understate how far the edges move.", "The search can still miss a lower structure. In 91 settled defects of a random sample, twelve further random starting structures at each charge that they held lowered the least energy at some Fermi level by over 0.1 eV in 11, in r²SCAN's first supercell. The median of those falls was 0.4 eV (17% of the gap), and the largest 1.9 eV. Counting unstable charges too, 27 of 424 states fell by over 0.1 eV. This record's values include no such further random structures.", "To scale any error here, 0.1 eV is 17% of this crystal's gap in HSE06. The tests and other runs of ours that the methods' notes cite mostly used earlier builds of the programs."], "on r²SCAN+rVV10": ["Aligned by the mean electrostatic potential, HSE06's valence-band top lies 0.16 eV below r²SCAN+rVV10's, and its conduction-band bottom 0.01 eV above r²SCAN+rVV10's, whose gap is 0.44 eV with the supercell's settings. Unless it is said below, a deep level stays put while those edges move, so its depth changes by that edge's shift.", "With r²SCAN+rVV10, VASP also relaxed the states that are stable or nearly so in a larger supercell, of 100 atoms whose images lie 15.1 Å apart, and corrected them likewise. That changed their energies by +0.09 eV at +1. In that cell they and the perfect crystal were last relaxed with four k-points in place of one, which by itself changed their energies by up to 0.02 eV. The results include those changes, while the structures are the first cell's. Any other charge takes the change of the nearest one that was repeated. Counting from the valence-band top, the first cell alone gave (+1/0) shallow, under 0.01 eV from the conduction-band bottom by a hydrogen-like model.", "The level (+1/0) is shallow: no deeper state of its electron was found by a search that began in PBEsol, and a hydrogen-like model with a calculated band mass of 0.17 free-electron masses binds it by under 0.01 eV.", "At a charge of +1, it has 6 Te at 2.94 to 2.98 Å, where Bi had 6 Te at 3.06 to 3.23 Å.", "These energies put the crystal 2 meV per atom above its competing phases of other formulas, which is within the functional's error, so it is taken as level with them, which narrows the chemical potentials' range or fixes them.", "Where Zr has a partly filled d or f shell, its levels are less sure, since r²SCAN misplaces such a shell. At a charge of −1 the extra electrons spread widely from each of the search's usual starting structures that settled in PBEsol, whose conduction band lies too low. So four distorted starting structures were relaxed again at a k-point where that band lies 0.32 eV higher. None gave a settled structure with those electrons localised in the gap. A DX centre isn't ruled out.", "The chemical potentials rest on energies at 0 K in r²SCAN+rVV10, by our DFT code, of the elements, the host and any competing phases, each relaxed within its symmetry and searched for lower magnetic states in small cells. Those phases were picked from lists of known and predicted crystals by earlier calculations and learned potentials' estimates, so one may have been missed. Unmeasured cells that seem to be only the host with a little of the guest weren't counted."], "on HSE06": ["Our DFT code then relaxed the perfect cell and two of the defect's structures in HSE06, on the same lattice but without dispersion forces. The perfect cell's atoms moved by up to 0.05 Å, which gained 0.05 eV, and the defect's structures were given the same moves beforehand. The valence-band top and the gap of 0.63 eV are HSE06's by our DFT code for the crystal's own cell, whose atoms were relaxed likewise, but on a k-mesh and with its symmetry kept. That widened the gap by 0.03 eV.", "At each structure's end our DFT code searched for a lower electronic state, with the net spin free. The atoms were held in that search, so it can miss a state that is lower only once they have moved. For the states that count it found none more than 0.03 eV lower.", "With r²SCAN+rVV10, VASP also relaxed the states that are stable or nearly so in a larger supercell, of 100 atoms whose images lie 15.1 Å apart, and corrected them likewise. That changed their energies by +0.09 eV at +1. In that cell they and the perfect crystal were last relaxed with four k-points in place of one, which by itself changed their energies by up to 0.02 eV. HSE06 wasn't run in that cell, and its energies at those charges are given the same changes. Any other charge takes the change of the nearest one that was repeated.", "As the Fermi level rises through the gap, the defect's charge goes from +1 to 0. (+1/0) is shallow: no deeper state of its electron was found, and a hydrogen-like model with a calculated band mass of 0.17 free-electron masses binds it by under 0.01 eV. No negative state was found to be stable in the gap.", "Counting from the valence-band top, the study from r²SCAN+rVV10's energies, in HSE06's gap of 0.60 eV on r²SCAN's structure, has (+1/0) shallow, under 0.01 eV from the conduction-band bottom by a hydrogen-like model.", "At a charge of +1, it has 6 Te at 2.93 Å, where Bi had 6 Te at 3.06 to 3.22 Å.", "In HSE06 some of the charge is in a band at a charge of 0, so that state is left out.", "The defect's own relaxation in HSE06 gained 0.03 eV at +1.", "Where Zr has a partly filled d or f shell, its levels are less sure, since its starting structures and spins come from semilocal functionals, and a hybrid too can misplace such a shell. At a charge of −1 the extra electrons spread widely from each of the search's usual starting structures that settled in PBEsol, whose conduction band lies too low. So four distorted starting structures were relaxed again at a k-point where that band lies 0.32 eV higher. None gave a settled structure with those electrons localised in the gap. A DX centre isn't ruled out.", "These further numbers aren't settled. A state at a charge of 0 isn't counted, since some of the charge is in a band. If it is counted, then by HSE06's own states, at +1 and 0, (+1/0) lies 0.21 eV inside the conduction band. The energy of so spread an electron depends on the cell. At its one k-point, the perfect crystal's lowest empty level lies 0.26 eV above the conduction-band bottom, and the electron gains up to 0.08 eV by exchange with itself.", "A shallow level's depth isn't the hybrid's own, since the model takes the mass and permittivity that the study in r²SCAN used."], "on DD-RSH-CAM": ["Our DFT code then relaxed the perfect cell and two of the defect's structures in DD-RSH-CAM, on the same lattice but without dispersion forces. The perfect cell's atoms moved by up to 0.02 Å, which gained 0.00 eV, and the defect's structures were given the same moves beforehand. The valence-band top and the gap of 0.47 eV are DD-RSH-CAM's by our DFT code for the crystal's own cell, whose atoms were relaxed likewise, but on a k-mesh and with its symmetry kept. That widened the gap by 0.01 eV. DD-RSH-CAM's share of exact exchange falls from 100% at short range to 3% at long range, which is the inverse of the crystal's electronic permittivity, and is half way between at 0.4 Å.", "At each structure's end our DFT code searched for a lower electronic state, with the net spin free. The atoms were held in that search, so it can miss a state that is lower only once they have moved. For the states that count it found none more than 0.03 eV lower.", "With r²SCAN+rVV10, VASP also relaxed the states that are stable or nearly so in a larger supercell, of 100 atoms whose images lie 15.1 Å apart, and corrected them likewise. That changed their energies by +0.09 eV at +1. In that cell they and the perfect crystal were last relaxed with four k-points in place of one, which by itself changed their energies by up to 0.02 eV. DD-RSH-CAM wasn't run in that cell, and its energies at those charges are given the same changes. Any other charge takes the change of the nearest one that was repeated.", "As the Fermi level rises through the gap, the defect's charge goes from +1 to 0. (+1/0) is shallow: no deeper state of its electron was found, and a hydrogen-like model with a calculated band mass of 0.17 free-electron masses binds it by under 0.01 eV. No negative state was found to be stable in the gap.", "Counting from the valence-band top, the study from r²SCAN+rVV10's energies, in HSE06's gap of 0.6 eV, has (+1/0) shallow, under 0.01 eV from the conduction-band bottom by a hydrogen-like model.", "At a charge of +1, it has 6 Te at 2.92 to 2.95 Å, where Bi had 6 Te at 3.06 to 3.23 Å.", "In DD-RSH-CAM some of the charge is in a band at a charge of 0, so that state is left out.", "The defect's own relaxation in DD-RSH-CAM gained 0.03 eV at +1.", "Where Zr has a partly filled d or f shell, its levels are less sure, since its starting structures and spins come from semilocal functionals, and a hybrid too can misplace such a shell. At a charge of −1 the extra electrons spread widely from each of the search's usual starting structures that settled in PBEsol, whose conduction band lies too low. So four distorted starting structures were relaxed again at a k-point where that band lies 0.32 eV higher. None gave a settled structure with those electrons localised in the gap. A DX centre isn't ruled out.", "These further numbers aren't settled. A state at a charge of 0 isn't counted, since some of the charge is in a band. If it is counted, then by DD-RSH-CAM's own states, at +1 and 0, (+1/0) lies 0.22 eV inside the conduction band. The energy of so spread an electron depends on the cell. At its one k-point, the perfect crystal's lowest empty level lies 0.25 eV above the conduction-band bottom, and the electron gains up to 0.06 eV by exchange with itself.", "A shallow level's depth isn't the hybrid's own, since the model takes the mass and permittivity that the study in r²SCAN used."]}, "run_times": ["HSE06 single point, with a search for lower states, in our DFT code (50 atoms): 13 s on one H100.", "HSE06 relaxation, with a search for lower states, in our DFT code, 3 runs (50 atoms): 161 to 852 s each on 8 vCPUs (AMD EPYC, Intel Xeon).", "HSE06 band edges of the host in our DFT code (10 atoms): 12 s on 16 vCPUs (AMD EPYC).", "HSE06 relaxation of the host's own cell in our DFT code (10 atoms): 47 s on 8 vCPUs (AMD EPYC).", "HSE06 band edges of the host in our DFT code (10 atoms): 24 s on 8 vCPUs (AMD EPYC).", "DD-RSH-CAM single point, with a search for lower states, in our DFT code (50 atoms): 219 s on 8 vCPUs (AMD EPYC).", "DD-RSH-CAM relaxation, with a search for lower states, in our DFT code, 3 runs (50 atoms): 155 to 762 s each on 8 vCPUs (AMD EPYC).", "DD-RSH-CAM band edges of the host in our DFT code (10 atoms): 14 s on 16 vCPUs (AMD EPYC).", "DD-RSH-CAM relaxation of the host's own cell in our DFT code (10 atoms): 58 s on 8 vCPUs (AMD EPYC).", "DD-RSH-CAM band edges of the host in our DFT code (10 atoms): 74 s on 8 vCPUs (Intel Xeon).", "HSE06 single point of a reference in our DFT code, 2 runs (2 atoms): 16 to 18 s each on 8 vCPUs (AMD EPYC).", "r²SCAN+rVV10 single point, with a search for lower states, in our DFT code, 2 runs (50 atoms): 121 to 138 s each on 8 vCPUs (Intel Xeon).", "r²SCAN+rVV10 single point of a reference in our DFT code, 2 runs (2 atoms): 6 to 17 s each on 8 vCPUs (Intel Xeon)."]}